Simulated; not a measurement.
{"property": "hyperfine couplings of a paramagnetic defect, as ESR and ENDOR would see them", "host": "hafnon, HfSiO₄", "formula": "HfSiO4", "defect": "Sn on a site of Hf", "symbol": "Sn_Hf", "charge": 1, "spin_S": "1/2", "method": "Every coupling is calculated by DFT, and not measured, in the plane-wave PAW program VASP 6.6.1 (a patched build), with the tensors as in Szász, Hornos, Marsman and Gali (Phys. Rev. B 88, 075202). Each is under its method's name: the screened hybrid HSE06; DD-PBE0, an unscreened hybrid with a share of 1/ε∞ = 0.269 of exact exchange (with ε∞ from r²SCAN in our DFT code); the meta-GGA r²SCAN; or the GGA PBEsol. With less exact exchange a trapped carrier tends to spread further. The cell has 180 sites, on r²SCAN's lattice from our DFT code, with the Γ point alone, a cutoff of 400 eV and the PAW files Hf_sv, O, Si_GW and Sn_d_GW. The starting structure and the spin came from an earlier search over sites, shapes and spins, in r²SCAN and HSE06 in our DFT code. HSE06 relaxed it at that spin, aiming at forces under 0.05 eV/Å. Each method was then made self-consistent at that one structure and spin, from HSE06's orbitals. The contact term includes VASP's perturbative term for the core's polarisation at O, which VASP finds with a GGA's potential in every method. It leaves out the frozen core's polarisation at Hf, Si and Sn. No quadrupole coupling is given for Hf, as the field gradient there depends too much on the PAW file or on spin–orbit coupling. The calculation is scalar-relativistic, with no spin–orbit coupling, and so has no g shift and no orbital term. It has no vibrations either. Nuclear spins, moments and abundances are from EasySpin's table, after Stone (IAEA INDC(NDS)-0658 and 0650).", "lab_check": "For nuclei other than transition-metal guests' own, the method passed its check against 73 measured couplings of 45 centres: HSE06's median error in a coupling's size was 7%, with 65 within 30%. DD-PBE0's was 7%, r²SCAN's 10% and PBEsol's 19%. HSE06's median error in 16 measured quadrupole couplings' sizes was 8%, and 58 of 71 centres had the point group of their source's model. Signs weren't checked, and many of the measured values were read from abstracts or from others' tables. Another 8 measured centres have no finished calculation.", "known_error": "In tests in HSE06 on a few centres, the largest coupling of the atom with the most spin changed by up to 7% in a cell twice as large (5 centres, in SiC, AlN, Si₃N₄ and HfO₂), by up to 3% with a higher cutoff and finer grids (9 centres), and by under 1% when relaxed further (10). In the first two of those tests, weaker couplings changed by up to 11% and 6%. All of those were at the Γ point. For five more centres in smaller cells of InGaZnO₄, In₂O₃ and ZnO, three of them at a mean-value point, the higher cutoff and finer grids changed none by over 4%. In narrower gaps the spin reaches further, and the errors are larger: for Se⁺ in Si, in PBEsol, 512 sites on a mesh changed the nearest Si's coupling by about 20%, and a weaker one by over a factor of two. Each PAW file was tested on a few small radicals or free ions, against all-electron X2C in PySCF in the same functional, with the coupling's operator by our own code. Each isotope below has VASP's error in a for the worst test with s-like spin, and for the worst with pure p or d spin, whose a comes from polarisation alone, where there was such a test. Those errors are percentages of the all-electron HSE06 value, and a positive one lies on the side away from zero. With p or d spin, much of r²SCAN's and PBEsol's difference from HSE06 in a is this error in the core's treatment, so b and the atoms' spins compare the functionals more fairly. The field gradients weren't tested in that way. Quadrupole couplings of B, Zn, Ga, Ge and In may be somewhat off. Searching 47 defects again, with three times the random moves, found a state that was over 0.1 eV lower at 5 of their 154 stable charges (3%), all in oxides.", "definitions": "Couplings are for H = S·A·I, with the state's whole spin S, and include the sign of the isotope's magnetic moment. The isotropic part a is the contact term. The axial part b is half of the dipolar principal value of largest size, so an axial tensor has a + 2b along its axis and a − b across it. At g = 2, 28.0 MHz splits a line by 1 mT. Vzz is the electric field gradient's principal value of largest size, and η is |Vxx − Vyy|/|Vzz|. In the methods other than HSE06, b and Vzz are from the principal values whose axes lie nearest to HSE06's. An atom's spin is the net spin, in electrons, of all the space that is nearer to it than to any other atom, so a vacancy's is shared among its neighbours. The parts by angular momentum are those within its PAW sphere, which misses much of a diffuse orbital and can take in some of a neighbour's. Places are in Å from the defect's middle. They and the axes are in the Cartesian frame of the primitive cell below. A small v is a vacancy.", "structure_in_HSE06": {"in_words": "One Sn lies on an 8-fold site of Hf, with 7 O at 2.04 to 2.22 Å.", "atoms_as_element_x_y_z_spin": ["Sn 0.00 0.00 0.00 0.00", "O 0.01 -2.03 -0.26 0.00", "O -2.03 0.09 0.52 0.00", "O 2.03 0.12 0.54 0.00", "O 0.02 2.10 -0.18 0.01", "O -1.20 0.06 -1.81 0.00", "O 1.23 0.05 -1.81 0.00", "O 0.01 -0.99 1.99 0.05", "O -0.17 1.49 2.37 0.59", "Si 0.01 0.06 -2.89 0.00", "O -1.16 3.27 3.54 0.32"]}, "spin_on_all_atoms_by_element": {"HSE06": {"Hf": -0.02, "O": 1.03, "Si": -0.01, "Sn": 0.0}, "DD-PBE0": {"Hf": -0.02, "O": 1.03, "Si": -0.01, "Sn": 0.0}, "r²SCAN": {"Hf": -0.02, "O": 1.03, "Si": -0.01, "Sn": 0.0}, "PBEsol": {"Hf": -0.02, "O": 1.03, "Si": -0.01, "Sn": 0.0}}, "isotopes": {"¹¹⁹Sn": {"I": "1/2", "γ/2π_MHz/T": -15.966, "natural_abundance_percent": 8.59, "tests_on_radicals": {"with s-like spin": {"all_electron_a_in_HSE06_MHz": -4108, "VASP's_error_percent": {"HSE06": -2, "r²SCAN": -3, "PBEsol": 4}}, "with pure p spin": {"all_electron_a_in_HSE06_MHz": -1134, "VASP's_error_percent": {"HSE06": -9, "r²SCAN": -22, "PBEsol": 8}}, "VASP's_error_in_b_in_HSE06_percent": 0}}, "¹⁷O": {"I": "5/2", "γ/2π_MHz/T": -5.774, "Q_barn": -0.0256, "natural_abundance_percent": 0.038, "tests_on_radicals": {"with s-like spin": {"all_electron_a_in_HSE06_MHz": -275, "VASP's_error_percent": {"HSE06": 3, "r²SCAN": 15, "PBEsol": 6}}, "with pure p spin": {"all_electron_a_in_HSE06_MHz": -58.8, "VASP's_error_percent": {"HSE06": 5, "r²SCAN": 69, "PBEsol": 19}}, "VASP's_error_in_b_in_HSE06_percent": 2}}, "²⁹Si": {"I": "1/2", "γ/2π_MHz/T": -8.465, "natural_abundance_percent": 4.6832, "tests_on_radicals": {"with s-like spin": {"all_electron_a_in_HSE06_MHz": -416, "VASP's_error_percent": {"HSE06": 1, "r²SCAN": -5, "PBEsol": 2}}, "with pure p spin": {"all_electron_a_in_HSE06_MHz": -145, "VASP's_error_percent": {"HSE06": 3, "r²SCAN": -15, "PBEsol": 8}}, "VASP's_error_in_b_in_HSE06_percent": -1}}, "¹⁷⁷Hf": {"I": "7/2", "γ/2π_MHz/T": 1.728, "Q_barn": 3.37, "natural_abundance_percent": 18.6, "tests_on_radicals": {"with pure d spin": "none", "with s-like spin": {"all_electron_a_in_HSE06_MHz": 511, "VASP's_error_percent": {"HSE06": 10, "r²SCAN": 10, "PBEsol": 12}}, "VASP's_error_in_b_in_HSE06_percent": -7}}}, "about_the_shells": "No symmetry was imposed on the runs. The approximate point group has those of the crystal's operations that keep the nearby atoms within 0.07 Å (0.2 Å in a flexible network, if its bonds match), and the main spins and their couplings within 15%, in HSE06 or on a mesh if one was run. Spins and tensors are averaged over it, since the supercell and its k-point often have less symmetry than the defect. Where they split like nuclei by more than that, the group found is too low. A shell is the nuclei of one element that lie about as far from the defect's middle and whose principal values match within about 5% of the largest, by symmetry or by chance. Its values are their mean, and its place, neighbours and axis are those of one of them. Only the defect's own atoms, those with the most spin and the most strongly coupled are given, and none that lies nearly as close to the defect's image in the next cell. The values are for one frozen structure, whose spin can be gathered on fewer atoms than ESR finds. A real centre that hops or tunnels between like distortions shows their average, and one on another of the host's sites may differ.", "approximate_point_group": "C1", "shells": [{"nucleus": "¹¹⁹Sn", "count": 1, "role": "the defect's own", "place_Å": "0.00 0.00 0.00", "from_the_nearest_atom_with_the_most_spin_Å": 2.81, "neighbours": "7 O at 2.04 to 2.22 Å", "spin_on_each_atom": {"HSE06": -0.002, "DD-PBE0": -0.002, "r²SCAN": -0.002, "PBEsol": 0.0}, "spin_in_its_sphere_in_HSE06": {"s": -0.001, "p": -0.002}, "isotropic_a_MHz": {"HSE06": 41.8, "DD-PBE0": 43.5, "r²SCAN": 34.9, "PBEsol": 21.8}, "axial_b_MHz": {"HSE06": 2.83, "DD-PBE0": 2.86, "r²SCAN": 2.32, "PBEsol": 1.29}, "principal_values_in_HSE06_MHz": [47.5, 39.9, 38.1], "axis_of_b_in_HSE06": "0.04 0.09 1.00"}, {"nucleus": "¹⁷O", "count": 1, "role": "the one with the most spin in HSE06", "place_Å": "-0.17 1.49 2.37", "neighbours": "1 Si at 1.66 Å and 1 Hf at 2.12 Å", "spin_on_each_atom": {"HSE06": 0.589, "DD-PBE0": 0.603, "r²SCAN": 0.498, "PBEsol": 0.39}, "spin_in_its_sphere_in_HSE06": {"s": 0.011, "p": 0.495}, "isotropic_a_MHz": {"HSE06": -57.2, "DD-PBE0": -58.0, "r²SCAN": -76.9, "PBEsol": -28.5}, "core's_part_of_a_in_HSE06_MHz": 79.2, "axial_b_MHz": {"HSE06": -94.1, "DD-PBE0": -96.3, "r²SCAN": -79.6, "PBEsol": -60.1}, "principal_values_in_HSE06_MHz": [-245, 37.4, 36.4], "axis_of_b_in_HSE06": "-0.48 0.50 0.72", "quadrupole_coupling_eQVzz/h_MHz": {"HSE06": -9.97, "DD-PBE0": -10.3, "r²SCAN": -7.88, "PBEsol": -5.45}, "η_in_HSE06": 0.77}, {"nucleus": "¹⁷O", "count": 1, "place_Å": "-1.16 3.27 3.54", "from_the_nearest_atom_with_the_most_spin_Å": 2.35, "neighbours": "1 Si at 1.66 Å and 2 Hf at 2.20 to 2.27 Å", "spin_on_each_atom": {"HSE06": 0.319, "DD-PBE0": 0.314, "r²SCAN": 0.309, "PBEsol": 0.268}, "spin_in_its_sphere_in_HSE06": {"s": 0.008, "p": 0.276}, "isotropic_a_MHz": {"HSE06": -47.0, "DD-PBE0": -48.2, "r²SCAN": -56.4, "PBEsol": -26.7}, "core's_part_of_a_in_HSE06_MHz": 44.7, "axial_b_MHz": {"HSE06": -53.0, "DD-PBE0": -52.5, "r²SCAN": -50.9, "PBEsol": -42.2}, "principal_values_in_HSE06_MHz": [-153, 6.64, 5.38], "axis_of_b_in_HSE06": "-0.29 0.88 0.38", "quadrupole_coupling_eQVzz/h_MHz": {"HSE06": 4.08, "DD-PBE0": 4.06, "r²SCAN": 3.77, "PBEsol": 3.11}, "η_in_HSE06": 0.86}, {"nucleus": "²⁹Si", "count": 1, "place_Å": "-0.02 0.06 3.21", "from_the_nearest_atom_with_the_most_spin_Å": 1.66, "neighbours": "4 O at 1.60 to 1.66 Å", "spin_on_each_atom": {"HSE06": -0.006, "DD-PBE0": -0.006, "r²SCAN": -0.008, "PBEsol": -0.004}, "spin_in_its_sphere_in_HSE06": {"s": -0.003, "p": -0.007}, "isotropic_a_MHz": {"HSE06": 21.6, "DD-PBE0": 22.0, "r²SCAN": 20.8, "PBEsol": 14.9}, "axial_b_MHz": {"HSE06": -0.88, "DD-PBE0": -0.89, "r²SCAN": -0.66, "PBEsol": -0.63}, "principal_values_in_HSE06_MHz": [22.8, 22.1, 19.8], "axis_of_b_in_HSE06": "-0.02 0.83 -0.56"}, {"nucleus": "¹⁷O", "count": 1, "place_Å": "0.02 -0.99 1.99", "from_the_nearest_atom_with_the_most_spin_Å": 2.52, "neighbours": "1 Si at 1.61 Å, 1 Sn at 2.22 Å and 1 Hf at 2.26 Å", "spin_on_each_atom": {"HSE06": 0.047, "DD-PBE0": 0.046, "r²SCAN": 0.051, "PBEsol": 0.046}, "spin_in_its_sphere_in_HSE06": {"s": 0.001, "p": 0.042}, "isotropic_a_MHz": {"HSE06": -3.12, "DD-PBE0": -3.36, "r²SCAN": -5.37, "PBEsol": -1.83}, "core's_part_of_a_in_HSE06_MHz": 6.97, "axial_b_MHz": {"HSE06": -8.39, "DD-PBE0": -8.25, "r²SCAN": -8.89, "PBEsol": -7.55}, "principal_values_in_HSE06_MHz": [-19.9, 5.41, 5.11], "axis_of_b_in_HSE06": "0.16 0.95 -0.28", "quadrupole_coupling_eQVzz/h_MHz": {"HSE06": 4.71, "DD-PBE0": 4.7, "r²SCAN": 4.43, "PBEsol": 4.23}, "η_in_HSE06": 0.06}, {"nucleus": "¹⁷⁷Hf", "count": 1, "place_Å": "0.03 3.47 1.62", "from_the_nearest_atom_with_the_most_spin_Å": 2.12, "neighbours": "8 O at 2.05 to 2.28 Å", "spin_on_each_atom": {"HSE06": -0.013, "DD-PBE0": -0.013, "r²SCAN": -0.011, "PBEsol": -0.008}, "spin_in_its_sphere_in_HSE06": {"p": -0.001, "d": -0.012}, "isotropic_a_MHz": {"HSE06": -17.0, "DD-PBE0": -17.5, "r²SCAN": -14.8, "PBEsol": -10.7}, "axial_b_MHz": {"HSE06": -0.63, "DD-PBE0": -0.65, "r²SCAN": -0.55, "PBEsol": -0.35}, "principal_values_in_HSE06_MHz": [-18.3, -17.0, -15.8]}, {"nucleus": "²⁹Si", "count": 1, "place_Å": "0.08 3.35 4.64", "from_the_nearest_atom_with_the_most_spin_Å": 2.94, "neighbours": "4 O at 1.61 to 1.66 Å", "spin_on_each_atom": {"HSE06": -0.004, "DD-PBE0": -0.004, "r²SCAN": -0.005, "PBEsol": -0.003}, "spin_in_its_sphere_in_HSE06": {"s": -0.001, "p": -0.003}, "isotropic_a_MHz": {"HSE06": 12.4, "DD-PBE0": 12.4, "r²SCAN": 13.6, "PBEsol": 10.6}, "axial_b_MHz": {"HSE06": -0.55, "DD-PBE0": -0.54, "r²SCAN": -0.51, "PBEsol": -0.44}, "principal_values_in_HSE06_MHz": [13.1, 12.8, 11.3], "axis_of_b_in_HSE06": "0.43 0.25 0.87"}, {"nucleus": "¹⁷O", "count": 1, "place_Å": "-1.22 0.01 4.27", "from_the_nearest_atom_with_the_most_spin_Å": 2.63, "neighbours": "1 Si at 1.60 Å and 2 Hf at 2.11 to 2.26 Å", "spin_on_each_atom": {"HSE06": 0.022, "DD-PBE0": 0.021, "r²SCAN": 0.037, "PBEsol": 0.044}, "spin_in_its_sphere_in_HSE06": {"p": 0.021}, "isotropic_a_MHz": {"HSE06": -0.9, "DD-PBE0": -0.86, "r²SCAN": -3.16, "PBEsol": -0.99}, "core's_part_of_a_in_HSE06_MHz": 3.41, "axial_b_MHz": {"HSE06": -4.33, "DD-PBE0": -4.13, "r²SCAN": -6.55, "PBEsol": -7.17}, "principal_values_in_HSE06_MHz": [-9.56, 3.49, 3.36], "axis_of_b_in_HSE06": "0.12 0.90 -0.42", "quadrupole_coupling_eQVzz/h_MHz": {"HSE06": -2.54, "DD-PBE0": -2.57, "r²SCAN": -2.19, "PBEsol": -2.0}, "η_in_HSE06": 0.84}], "agreement_between_methods": {"about": "Each is against HSE06. The overlap is 1 − Σ|s − s′|/Σ(|s| + |s′|) over all atoms, and is 1 where their spins are the same. The counts and the mean are over the shells above that have a principal value of 5 MHz or more in HSE06, and the mean is of the changes' sizes, in the principal value whose axis lies nearest to that of HSE06's largest. DD-PBE0 has nearly HSE06's share of exact exchange in this host, so their agreement is little test.", "DD-PBE0": {"overlap_of_the_atoms'_spins": 0.99, "shells_with_the_same_sign_of_a": "8 of 8", "same_strongest_shell": true, "mean_change_in_the_largest_principal_value_percent": 2}, "r²SCAN": {"overlap_of_the_atoms'_spins": 0.9, "shells_with_the_same_sign_of_a": "8 of 8", "same_strongest_shell": true, "mean_change_in_the_largest_principal_value_percent": 17}, "PBEsol": {"overlap_of_the_atoms'_spins": 0.76, "shells_with_the_same_sign_of_a": "8 of 8", "same_strongest_shell": true, "mean_change_in_the_largest_principal_value_percent": 35}}, "host_crystal": {"space_group": "I4_1/amd", "primitive_cell_Å": ["3.2906 3.2906 2.9854", "-3.2906 -3.2906 2.9854", "3.2906 -3.2906 -2.9854"], "supercell_matrix": [[3, 1, 1], [-1, 0, 2], [-2, -3, -2]], "nearest_image_Å": 13.7}, "run_times": ["a rough start in PBEsol or PBEsol+U, an HSE06 relaxation, and the couplings in HSE06 and then in the three other methods, in VASP (180 atoms): 20,295 s on 16 vCPUs (Intel Xeon)."]}